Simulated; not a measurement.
{"title": "On LaCl₃(10-10), one La atom takes 2 PF₃", "sort": "ligand addition", "process": "A model of a step in thermal atomic layer etching. Materials and reagents are varied systematically, so this pair needn't be a known or workable etch.", "surface": "LaCl₃(10-10). The reacting atom is one of the top La atoms, chosen for its low coordination. It starts with 8 Cl as neighbours, of which no Cl is terminal.", "notation": "Each energy is that of its equation's right side less the left, so it's negative where energy is released. What isn't in square brackets is a gas.", "series": [{"series": "On chlorides, heavier halides and chlorinated surfaces, a metal atom takes 2 PF₃", "what_changes": "the surface", "here": "LaCl₃(10-10)"}, {"series": "On LaCl₃(10-10), one La atom takes 2 of a neutral base", "what_changes": "the ligand", "here": "PF₃"}, {"series": "On LaCl₃(10-10), one La atom takes one PF₃ after another", "what_changes": "their number", "here": 2}], "method": {"slab": "The slab was cut from the crystal, at r²SCAN+rVV10's lattice, as a stoichiometric and nonpolar one whose ending the learned potential PET-MAD chose. Both its sides were relaxed in r²SCAN+rVV10 before its lowest atoms were held. For this record DFT relaxed all but the 24 held atoms of the slab's 96 (La₂₄Cl₇₂), in a periodic cell of 14.92 by 15.09 Å at 60° (1.96 nm²) that is 32.5 Å high.", "dft": "Plane-wave PAW DFT in our DFT code, with a cutoff of 570 eV (around which the plane waves fade out), the Γ point alone, Gaussian smearing of 0.02 eV and a dipole correction. Each gas is one molecule in a box, at the same cutoff. Structures were converged on r²SCAN+rVV10's own forces, to 0.03 eV/Å unless a doubt says otherwise, by our optimiser, in which a learned potential only chooses the next point. Each energy is then a single point with a search for lower electronic states, magnetic ones included. The values in HSE06-D3(BJ), rev-vdW-DF2, RPBE and ωB97M-V are such single points on r²SCAN+rVV10's structures, and not those methods' own minima or saddles. RPBE has no dispersion term, so can put a state that dispersion binds, as it does a large adsorbed molecule, far too high.", "search": "Each changed surface was searched with the potential PET-MAD-S 1.6, learned from r²SCAN without spin, with D3(BJ) added, in 144 to 480 relaxations from random starts, short hot dynamics, ligands placed anew and hops of anions. Only forms in which every ligand is whole and bonded to the reacting atom, and no other metal atom has moved by over 1.6 Å, were counted. Those counts include a deeper search, from new starts and with more moves of anions, for the surface with 2 PF₃ on its La atom and the surface without its La atom and 3 Cl. The vacancy was also searched without the limit on moves, which gained 0.1 eV at most. Molecules' shapes and spins were searched with the learned potential OrbMol-v2. DFT relaxed the lowest one or few of each, and its own lowest is given. A lower form may exist.", "crystal": "The bulk crystal is LaCl₃ in the space group P6_3/m, relaxed in r²SCAN+rVV10, with a 4×4×5 mesh of k-points."}, "known_errors": ["This sort of step hasn't been checked against measurements on surfaces.", "A search with twice the effort and another seed led DFT to a form of one of the changed surfaces over 0.1 eV lower in 11 of 46 repeated cases (by up to 1.33 eV). Those repeats were made without any deeper search. On halides, slabs with 1.5 to 2.1 times the atoms changed 12 cases' energies by 0.076 eV on average (2.1% of their mean size), and by at most 0.22. VASP, on the same structures and where it found the same total moments, changed 26 cases' energies by 0.035 eV on average (1.3% of their mean size), and by at most 0.18. A finer k-mesh changed 24 cases' energies by 0.007 eV on average (0.2% of their mean size), and by at most 0.08.", "With two or more ligands on the atom, one search alone can miss a far lower form. ", "Molecules and crystals passed our check of the changes between like cases, against measured or tabulated enthalpies, which include the vibrations that these energies lack. r²SCAN+rVV10's mean errors, with their shares of the enthalpies' mean size, were 0.17 eV (5%) for 19 sublimations of halides, 0.10 eV (9%) for 13 gaseous dimers and adducts, 0.31 eV (33%) for 9 gas reactions that each exchange two to four F for Cl (half of it from InF₃ alone) and 0.33 eV (35%) for 4 reactions that form gaseous acetylacetonates. In the first two groups its values mostly lie above the enthalpies. On r²SCAN+rVV10's structures the four shares were 4, 8, 50 and 52% in HSE06-D3(BJ); 11, 10, 39 and 46% in rev-vdW-DF2; 43, 42, 41 and 53% in RPBE; 4, 5, 35 and 24% in ωB97M-V.", "Energies are electronic ones, extrapolated to no smearing, with no zero-point, thermal or entropy terms and no spin–orbit coupling. They hold for this slab and coverage, and the slab's size wasn't varied for this case.", "These are differences between minima. No barrier was calculated, nor any decomposition of the ligands, and each gas is the one written molecule, though some would condense or form larger ones."], "values": [{"quantity": "energy to take up the last ligand", "definition": "[the surface with 1 PF₃ on its La atom] + PF₃ → [the surface with 2 PF₃ on its La atom]", "eV": {"r²SCAN+rVV10": 0.62, "HSE06-D3(BJ)": 0.65, "rev-vdW-DF2": 0.72, "RPBE": 1.26, "ωB97M-V": 0.77}, "agreement": "The 4 methods with dispersion agree on the sign, and span 0.15 eV, or 24% of r²SCAN+rVV10's value. RPBE, without dispersion, has the same sign as r²SCAN+rVV10."}, {"quantity": "energy for the atom to leave with its ligands", "definition": "[the surface with 2 PF₃ on its La atom] → [the surface without its La atom and 3 Cl] + LaCl₃(PF₃)₂", "eV": {"r²SCAN+rVV10": 3.98, "HSE06-D3(BJ)": 4.19, "rev-vdW-DF2": 3.55, "RPBE": 0.73, "ωB97M-V": 4.44}, "agreement": "The 4 methods with dispersion agree on the sign, and span 0.89 eV, or 22% of r²SCAN+rVV10's value. RPBE, without dispersion, has the same sign as r²SCAN+rVV10."}, {"quantity": "energy for the atom to leave as its plain halide", "definition": "[the starting surface] → [the surface without its La atom and 3 Cl] + LaCl₃", "eV": {"r²SCAN+rVV10": 4.93, "HSE06-D3(BJ)": 5.1, "rev-vdW-DF2": 4.51, "RPBE": 2.21, "ωB97M-V": 5.44}, "agreement": "The 4 methods with dispersion agree on the sign, and span 0.93 eV, or 19% of r²SCAN+rVV10's value. RPBE, without dispersion, has the same sign as r²SCAN+rVV10."}, {"quantity": "energy of the whole removal from this site", "definition": "[the starting surface] + 2 PF₃ → [the surface without its La atom and 3 Cl] + LaCl₃(PF₃)₂", "eV": {"r²SCAN+rVV10": 4.05, "HSE06-D3(BJ)": 4.27, "rev-vdW-DF2": 3.87, "RPBE": 2.06, "ωB97M-V": 4.71}, "agreement": "The 4 methods with dispersion agree on the sign, and span 0.84 eV, or 21% of r²SCAN+rVV10's value. RPBE, without dispersion, has the same sign as r²SCAN+rVV10."}, {"quantity": "energy of the whole removal from the bulk crystal", "definition": "[one La atom's share of the bulk crystal] + 2 PF₃ → LaCl₃(PF₃)₂", "eV": {"r²SCAN+rVV10": 2.61, "HSE06-D3(BJ)": 2.82, "rev-vdW-DF2": 2.55, "RPBE": 1.35, "ωB97M-V": 3.07}, "agreement": "The 4 methods with dispersion agree on the sign, and span 0.52 eV, or 20% of r²SCAN+rVV10's value. RPBE, without dispersion, has the same sign as r²SCAN+rVV10."}], "notes": ["In the search for the surface with 2 PF₃ on its La atom, the learned potential met a form 1.21 eV below its own lowest, in which a ligand was no longer bonded to the reacting atom, and which DFT didn't calculate. That form was passed over, so the state may be metastable.", "With 2 PF₃, 1 of the surface's own Cl has gone to a new site, and that state's energy includes this, on which the methods can differ much.", "In r²SCAN+rVV10 the last PF₃'s uptake costs energy. Only forms that hold it on this La atom were counted, so that state may be a forced one, whose energy includes the cost of opening the site, or a lower form was missed. The bonds that tie the atom to the surface fall from 8 to 7."], "states": {"about": "All of these are r²SCAN+rVV10's, unless a key names another method. An atom's number is its place in the cell, and a bonded neighbour is any atom within about 1.3 times the sum of the covalent radii. A slab's gap and edges are those of the whole thin slab at its k-points, surface states and underside included, so they aren't the material's own. Where a molecule has no bound empty level, its LUMO is a state of its box. The dipole is the whole cell's, and is positive where its positive end is on top. Numbers differ from state to state. Positions are those of the reacting atom, its ligands and their bonded neighbours, or of the atoms around a vacancy, with the vacuum along +z.", "each": [{"state": "the starting surface", "formula": "La₂₄Cl₇₂", "bonded_neighbours_Å": {"La22": "8 Cl at 2.87 to 3.00"}, "bonds_that_tie_it_to_the_surface_Å": {"La22": [2.87, 2.87, 2.89, 2.93, 2.95, 2.95, 3.0, 3.0]}, "bader_charges_e": {"La22": 2.14}, "gap_eV": {"r²SCAN+rVV10": 4.34, "HSE06-D3(BJ)": 5.71}, "band_edges_from_the_vacuum_eV": {"r²SCAN+rVV10": {"highest_filled": -8.01, "lowest_empty": -3.68}, "HSE06-D3(BJ)": {"highest_filled": -8.57, "lowest_empty": -2.87}}, "dipole_e_Å": -0.01, "positions_Å": "La22 11.19 1.09 16.20; Cl56 10.42 -1.09 14.37; Cl57 13.23 -1.09 16.48; Cl65 12.98 1.09 13.88; Cl75 10.42 3.28 14.37; Cl76 13.23 3.28 16.48; Cl77 8.31 1.09 15.90; Cl85 10.32 -1.09 17.85; Cl89 10.31 3.28 17.85"}, {"state": "the surface with 1 PF₃ on its La atom", "formula": "La₂₄PCl₇₂F₃", "bonded_neighbours_Å": {"La22": "8 Cl at 2.90 to 3.01, P97 3.19"}, "bonds_that_tie_it_to_the_surface_Å": {"La22": [2.9, 2.91, 2.91, 2.94, 2.97, 2.97, 3.01, 3.01]}, "ligands'_bonds_to_metal_atoms_Å": ["PF₃: P97–La22 3.19"], "rise_from_its_starting_place_Å": 0.03, "bader_charges_e": {"La22": 2.12, "P97": 2.47, "sum over the ligands": 0.03}, "gap_eV": {"r²SCAN+rVV10": 4.34, "HSE06-D3(BJ)": 5.71}, "dipole_e_Å": 0.02}, {"state": "the surface with 2 PF₃ on its La atom", "formula": "La₂₄P₂Cl₇₂F₆", "other_starts_relaxed_by_dft_lie_higher_by_eV": [0.0], "bonded_neighbours_Å": {"La22": "Cl89 2.75, Cl75 2.82, Cl76 2.85, Cl65 2.90, Cl77 2.94, Cl56 2.97, Cl57 3.03, P97 3.33, P101 3.35"}, "bonds_that_tie_it_to_the_surface_Å": {"La22": [2.75, 2.82, 2.85, 2.9, 2.94, 2.97, 3.03]}, "ligands'_bonds_to_metal_atoms_Å": ["PF₃: P97–La22 3.33, F98–La14 2.78", "PF₃: P101–La22 3.35"], "rise_from_its_starting_place_Å": -0.06, "bader_charges_e": {"La22": 2.08, "P97": 2.46, "P101": 2.47, "sum over the ligands": 0.03}, "gap_eV": {"r²SCAN+rVV10": 3.28, "HSE06-D3(BJ)": 4.51}, "band_edges_from_the_vacuum_eV": {"r²SCAN+rVV10": {"highest_filled": -7.12, "lowest_empty": -3.84}, "HSE06-D3(BJ)": {"highest_filled": -7.69, "lowest_empty": -3.18}}, "dipole_e_Å": -0.08, "positions_Å": "La14 11.20 -3.51 16.06; La22 11.22 1.26 16.15; Cl56 10.37 -1.12 14.58; Cl57 12.93 -1.19 16.64; Cl65 12.95 1.04 13.84; Cl75 10.43 3.35 14.42; Cl76 13.24 3.24 16.45; Cl77 8.29 1.05 15.92; Cl89 10.14 3.08 17.90; P97 9.83 -0.66 18.49; F98 10.27 -2.19 18.32; F99 8.30 -0.89 18.57; F100 10.14 -0.51 20.00; P101 12.94 1.18 19.01; F102 12.65 2.20 20.14; F103 14.48 1.37 18.87; F104 12.95 -0.13 19.88"}, {"state": "PF₃", "formula": "PF₃", "bader_charges_e": {"P1": 2.46}}, {"state": "the surface without its La atom and 3 Cl", "formula": "La₂₃Cl₆₉", "other_starts_relaxed_by_dft_lie_higher_by_eV": [0.01, 0.19, 0.56], "bonded_neighbours_Å": {"Cl55": "La13 2.77, La14 2.88", "Cl73": "La21 2.77, La20 2.88", "Cl63": "La17 2.80, La16 2.80", "Cl85": "La20 2.76, La16 2.98", "Cl81": "La14 2.76, La17 2.98", "La14": "Cl81 2.76, Cl54 2.85, Cl55 2.88, Cl59 2.89, Cl82 2.90, Cl56 2.90, Cl76 2.94", "La20": "Cl85 2.76, Cl61 2.85, Cl73 2.88, Cl84 2.89, Cl68 2.89, Cl70 2.90, Cl69 2.93", "La16": "9 Cl at 2.80 to 3.09"}, "gap_eV": {"r²SCAN+rVV10": 4.16, "HSE06-D3(BJ)": 5.48}, "dipole_e_Å": 0.16, "positions_Å": "La14 18.58 9.74 15.98; La16 22.20 16.32 14.21; La20 18.58 18.67 15.98; Cl55 17.50 12.23 15.02; Cl63 20.38 14.20 14.05; Cl73 17.50 16.18 15.02; Cl81 20.50 11.62 16.61; Cl85 20.50 16.79 16.61"}, {"state": "LaCl₃(PF₃)₂", "formula": "LaP₂Cl₃F₆", "bonded_neighbours_Å": {"La1": "Cl4 2.60, Cl3 2.62, Cl2 2.62, P9 3.17, P5 3.18"}, "bader_charges_e": {"La1": 2.02, "Cl2": -0.68, "Cl3": -0.68, "Cl4": -0.71, "P5": 2.46, "P9": 2.46}, "homo_lumo_gap_eV": {"r²SCAN+rVV10": 4.84, "HSE06-D3(BJ)": 5.86}, "positions_Å": "La1 10.43 10.52 9.00; Cl2 10.83 10.75 6.42; Cl3 8.62 8.73 9.65; Cl4 11.64 12.00 10.75; P5 11.28 7.69 7.82; F6 12.53 7.47 6.92; F7 10.17 7.28 6.81; F8 11.35 6.39 8.66; P9 7.69 11.27 7.60; F10 6.34 11.38 8.36; F11 7.34 10.11 6.64; F12 7.52 12.47 6.62"}, {"state": "LaCl₃", "formula": "LaCl₃", "bonded_neighbours_Å": {"La1": "Cl3 2.58, Cl4 2.58, Cl2 2.58"}, "bader_charges_e": {"La1": 2.07, "Cl4": -0.69}}]}, "run_times": ["r²SCAN+rVV10 relaxation in our DFT code, with the learned potential PET-MAD choosing the steps, 12 runs (92 to 104 atoms): 38 to 191 s each on 16 vCPUs (AMD EPYC).", "r²SCAN+rVV10 single point in our DFT code, with a search for lower electronic states, 12 runs (92 to 104 atoms): 76 to 253 s each on 16 vCPUs (AMD EPYC, AMD EPYC 9755, Intel Xeon).", "search for low forms with the learned potential PET-MAD and D3(BJ), 7 runs (92 to 104 atoms): 737 to 2,208 s each on 16 vCPUs (AMD EPYC, Intel Xeon).", "search for low forms with the learned potential PET-MAD and D3(BJ) (96 atoms): 1,406 s on 32 vCPUs (AMD EPYC).", "rev-vdW-DF2 single point in our DFT code, with a search for lower electronic states, 5 runs (92 to 104 atoms): 58 to 207 s each on 16 vCPUs (AMD EPYC, Intel Xeon).", "RPBE single point in our DFT code, with a search for lower electronic states, 5 runs (92 to 104 atoms): 40 to 174 s each on 16 vCPUs (AMD EPYC, Intel Xeon).", "HSE06-D3(BJ) single point in our DFT code, with a search for lower electronic states, 3 runs (92 to 96 atoms): 18 to 22 s each on one H200.", "ωB97M-V single point in our DFT code, with a search for lower electronic states, 3 runs (96 to 104 atoms): 46 to 56 s each on one H100.", "HSE06-D3(BJ) single point in our DFT code, with a search for lower electronic states, 2 runs (100 to 104 atoms): 18 to 20 s each on one H100.", "search for a molecule's low forms with the learned potential OrbMol-v2, 3 runs (4 to 12 atoms): 12 to 20 s each on 8 vCPUs (AMD EPYC, Intel Xeon).", "r²SCAN+rVV10 relaxation of a molecule in our DFT code, with the learned potential OrbMol-v2 choosing the steps, 3 runs (4 to 12 atoms): 17 to 91 s each on 16 vCPUs (AMD EPYC, Intel Xeon).", "r²SCAN+rVV10 single point of a molecule in our DFT code, with a search for lower electronic states, 2 runs (4 atoms): 38 s each on 8 vCPUs (AMD EPYC).", "rev-vdW-DF2 single point of a molecule in our DFT code, with a search for lower electronic states, 2 runs (4 atoms): 18 to 26 s each on 8 vCPUs (AMD EPYC).", "RPBE single point of a molecule in our DFT code, with a search for lower electronic states, 2 runs (4 atoms): 12 to 13 s each on 8 vCPUs (AMD EPYC).", "HSE06-D3(BJ) single point of a molecule in our DFT code, with a search for lower electronic states, 2 runs (4 atoms): 23 to 31 s each on 8 vCPUs (AMD EPYC).", "ωB97M-V single point of a molecule in our DFT code, with a search for lower electronic states, 2 runs (4 atoms): 57 to 78 s each on 8 vCPUs (AMD EPYC).", "ωB97M-V single point in our DFT code, with a search for lower electronic states, 2 runs (92 atoms): 45 to 48 s each on one H200.", "r²SCAN+rVV10 single point of a molecule in our DFT code, with a search for lower electronic states (12 atoms): 63 s on 16 vCPUs (Intel Xeon).", "rev-vdW-DF2 single point of a molecule in our DFT code, with a search for lower electronic states (12 atoms): 64 s on 16 vCPUs (Intel Xeon).", "RPBE single point of a molecule in our DFT code, with a search for lower electronic states (12 atoms): 40 s on 16 vCPUs (Intel Xeon).", "HSE06-D3(BJ) single point of a molecule in our DFT code, with a search for lower electronic states (12 atoms): 15 s on one H100.", "ωB97M-V single point of a molecule in our DFT code, with a search for lower electronic states (12 atoms): 27 s on one H100.", "r²SCAN+rVV10 single point of the bulk crystal in our DFT code, with a search for lower electronic states (8 atoms): 7 s on 16 vCPUs (AMD EPYC).", "rev-vdW-DF2 single point of the bulk crystal in our DFT code, with a search for lower electronic states (8 atoms): 5 s on 16 vCPUs (AMD EPYC).", "RPBE single point of the bulk crystal in our DFT code, with a search for lower electronic states (8 atoms): 5 s on 16 vCPUs (AMD EPYC).", "HSE06-D3(BJ) single point of the bulk crystal in our DFT code, with a search for lower electronic states (8 atoms): 97 s on 16 vCPUs (AMD EPYC).", "ωB97M-V single point of the bulk crystal in our DFT code, with a search for lower electronic states (8 atoms): 18 s on one H200."]}